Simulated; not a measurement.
{"formula": "Ca2Ge", "space_group": "Pnma", "property": "electronic permittivity and Born charges", "method": {"name": "HSE06 perturbation theory, with the ions held, on the structure from r²SCAN", "program": "dft", "known_error": "In our tests of HSE06 on 19 crystals without moments, the electronic permittivity was typically 2% from the measured one, and at worst 35% too low."}, "notes": ["The structure's stability wasn't tested in HSE06."], "caution": "Some of these results are doubtful; see the notes after them.", "values": {"electronic_permittivity": null, "refractive_index": null, "principal_refractive_indices": null, "birefringence": null, "reflectance_below_the_gap": null, "electronic_polarisability_Å3_per_formula_unit": null, "electronic_permittivity_tensor": null, "born_charges_e": null}, "structure": {"cell": {"a": 7.654, "b": 4.832, "c": 9.015}, "sites": [["Ca", "4c", 0.0188, 0.25, 0.1768], ["Ca", "4c", 0.1531, 0.25, 0.5757], ["Ge", "4c", 0.2536, 0.25, 0.8966]], "relaxed_in": "r²SCAN", "starting_structure": "a calculated one from the Materials Project"}, "ground_state": {"method": "r²SCAN", "program": "dft", "energy_above_hull_meV_per_atom": 0, "magnetic_order": "none"}, "notes_on_the_results": {"notes": ["The numbers that follow are only as calculated, and are too unsure to count as results. The response to a field didn't converge with the k-points of our usual mesh, and no finer one was run.", "Electronic permittivity ε∞, with the ions held: 12.53 along a, 11.22 along b and 11.88 along c, with a mean of 11.87. Well below the gap and above the vibrations, the mean gives a refractive index of 3.446, and the birefringence is 0.190.", "Born charges in e, as means over directions: Ca1 +2.12 (principal values +1.94, +2.15 and +2.28), Ca2 +1.61 (principal values +1.43, +1.57 and +1.82), Ge −3.73.", "Where the gap without exact exchange is narrow or closed, as it is here, HSE06's electronic permittivity can be far off.", "The remaining notes are on the crystal's structure and ground state.", "At its size, the gap in r²SCAN is typically 20 to 40% too narrow, by our tests, and can be under half the real one."]}, "run_times": {"this_property": ["HSE06 single point (12 atoms, 24 k-points): 25 s on 16 vCPUs (AMD EPYC).", "HSE06 DFPT permittivity and Born charges with their ground state (12 atoms, 24 k-points): 17 min on 32 vCPUs (AMD EPYC).", "Together these used 9.3 vCPU-hours."]}}